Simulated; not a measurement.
{"formula": "C16H14CuO6", "space_group": "P2_1/c", "property": "band gap and magnetic moments under pressure", "method": {"name": "r²SCAN+rVV10, from cells of slightly less and more volume with the shape and atoms relaxed, at 0 K", "program": "dft", "known_error": "In our tests of r²SCAN on nine mostly stiff crystals without moments, the gap's dE/d ln V was on average 1.0 eV from the measured one and its dE/dP 7 meV per GPa, though a soft crystal's error per GPa can be many times that, and those tests say nothing of a magnet's slopes."}, "notes": ["Its molecules, chains or layers are only weakly bound to one another, so the modulus, and any slope per GPa, is rough.", "The remaining notes are on the crystal's structure and ground state.", "r²SCAN binds monovalent Cu in oxides too weakly against divalent Cu and the metal, by about 0.1 eV for each Cu atom in our test against measurement. So it makes Cu₂O unstable against CuO and Cu, though the real one is stable.", "Without a U, the gap in r²SCAN+rVV10 of a compound with moments on an open d shell can be several times too narrow.", "r²SCAN+rVV10 can choose the wrong magnetic order, or give one to a crystal that really has none."], "caution": "The crystal's structure or ground state is in some doubt; see the notes after the results.", "values": {"gap_slope_with_pressure_meV_per_GPa": -147, "gap_slope_with_log_volume_eV": 2.6, "least_direct_gap_slope_with_log_volume_eV": 3.22, "log_moment_slope_with_log_volume": null, "hydrostatic_bulk_modulus_GPa": 17.7}, "structure": {"cell": {"a": 15.272, "b": 4.831, "c": 9.306, "beta": 101.71}, "sites": [["Cu", "2a", 0, 0, 0], ["H", "4e", 0.0761, 0.0754, 0.6262], ["H", "4e", 0.1283, 0.2615, 0.3386], ["H", "4e", 0.2194, 0.7479, 0.5976], ["H", "4e", 0.2751, 0.1242, 0.9322], ["H", "4e", 0.3804, 0.6721, 0.1196], ["H", "4e", 0.4375, 0.2046, 0.9554], ["H", "4e", 0.4906, 0.5593, 0.799], ["C", "4e", 0.0916, 0.6515, 0.7732], ["C", "4e", 0.1385, 0.119, 0.2527], ["C", "4e", 0.237, 0.0692, 0.2642], ["C", "4e", 0.267, 0.63, 0.6767], ["C", "4e", 0.2987, 0.2212, 0.3645], ["C", "4e", 0.358, 0.6739, 0.689], ["C", "4e", 0.3899, 0.1753, 0.3773], ["C", "4e", 0.4196, 0.5224, 0.7895], ["O", "4e", 0.0375, 0.7472, 0.1598], ["O", "4e", 0.0983, 0.2369, 0.1109], ["O", "4e", 0.1085, 0.7313, 0.393]], "relaxed_in": "r²SCAN+rVV10", "starting_structure": "a measured one from the Crystallography Open Database"}, "ground_state": {"method": "r²SCAN+rVV10", "program": "dft", "energy_above_hull_meV_per_atom": 205, "band_gap_eV": 1.44, "magnetic_order": "ferromagnetic", "kind_of_order_is_decided_in_this_method": false}, "notes_on_the_results": {"notes": ["With 2% less and more volume (steps of 0.02 in ln V), and the shape and atoms relaxed, in the same magnetic order, the pressure changes by +0.39 and −0.32 GPa, which is a bulk modulus of 17.7 GPa. Each 1% of volume changes a by 0.25%, b by 0.33% and c by 0.44%, and the angles too.", "The r²SCAN+rVV10 gap changes by −51 meV when squeezed and by +53 meV when stretched, so dE/d ln V is 2.60 eV and dE/dP is −147.0 meV per GPa.", "The least direct gap changes by −64 meV when squeezed and by +65 meV when stretched, so its dE/d ln V is 3.22 eV and its dE/dP is −181.9 meV per GPa.", "The moments are too weak for a slope, at 0.030 μB per atom. From the squeezed cell to the stretched one, the integral of the spin density's size is 0.030, 0.030 and 0.030 μB per atom.", "The remaining notes are on the crystal's structure and ground state.", "The magnetic order is undecided, since the lowest states are too close to rank with confidence."]}, "run_times": {"this_property": ["r²SCAN+rVV10 relaxation in a fixed cell, 9 runs (74 atoms, 60 k-points, spin-polarised): from 40 s (1 step) to 2.7 min (9 steps) on 16 vCPUs, summing to 17 min.", "r²SCAN+rVV10 single point with band energies, 3 runs (74 atoms, 60 k-points, spin-polarised): from 50 s (bands at 43 k-points) to 65 s (bands at 49 k-points) on 16 vCPUs (AMD EPYC), summing to 3.0 min.", "Together these used 5.4 vCPU-hours."]}}